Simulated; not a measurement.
{"material": "P4₂/mnm RuO₂(110) on I4/mmm Y₂BiO₂(103)", "family": "joints between two conductors", "design": {"substrate": "Y2BiO2", "film": "RuO2", "fit": 1}, "method": "One abrupt interface between two stoichiometric slabs in vacuum, at 0 K, with the film strained to the substrate. Each crystal was relaxed beforehand in r²SCAN+rVV10 in VASP. The learned potential PET-MAD ranked its faces and endings, and with D3 chose the arrangement, and but for a ferromagnet set the film's thinning and inner displacements and each slab's far face, which DFT holds as they are. r²SCAN+rVV10 in our DFT code (PAW, 480 eV, dipole correction) relaxed up to 6 Å on each side of the interface, and the same atoms of each slab alone, for up to three pairs of endings. The values are those of the pair with the highest work of separation less what its two cuts cost in the potential.", "check_against_measurements": {"summary": "The works were compared with published values for 30 pairs. The 6 pairs of solid elements, whose values rest on estimated surface energies, were 0.27 J/m² off (root mean square), but the 24 of a metal on a carbide, nitride or boride, mostly measured as liquid drops and then raised by 28% (the median by which the solid metals' calculated surface energies exceed their liquids' measured surface tensions), were 1.3 J/m² too high on average, and their differences hardly beat predicting none (1.15 against 1.26 J/m²). The work functions of 41 faces, nearly all of elements, were 0.31 eV off, and 0.11 eV too low on average. Works between other compounds, and the distance, are unchecked. About a fifth of the library was added after this comparison: most of its magnets, ordered alloys and semimetals, every crystal of over 24 atoms, and those with Pr, Nd or a noble gas.", "properties": {"work of separation": {"bar": "missed, with an error in a change of 1.18 J/m², against a bar of 0.45 and 1.44 for predicting no change", "least_change_taken_as_resolved": "1.45 J/m²"}, "contact potential": {"bar": "missed, with an error in a change of 0.41 eV, against a bar of 0.30 and 0.82 for predicting no change", "least_change_taken_as_resolved": "0.45 eV"}}}, "warnings": ["Nothing tests whether the two crystals would react, or whether this interface could be grown. Other faces, endings or oxygen contents can give very different values."], "caution": "Some of these results are doubtful; see the notes after them.", "substrate": {"formula": "Y2BiO2", "space_group": "I4/mmm", "lattice_lengths_A": [3.855, 3.855, 13.401], "face": "(103)", "cells_in_the_ending": 1, "outer_planes_before_relaxing": "O, Y₂Bi at 0.7 Å, O at 1.5 Å, O at 2.9 Å", "bare_work_function_eV": 3.76}, "film": {"formula": "RuO2", "space_group": "P4_2/mnm", "lattice_lengths_A": [4.469, 4.469, 3.11], "face": "(110)", "cells_in_the_ending": 1, "outer_planes_before_relaxing": "O, Ru₂O₂ at 1.2 Å, O at 2.5 Å", "bare_work_function_eV": 5.54}, "fit": "5 cells of RuO₂(110) on 3 of Y₂BiO₂(103), with [1-1-2] along [3-1-1], in 102.4 Å² and 180 atoms; the film is strained by +3.8% and +0.4% in the plane and −1.1% along its normal", "values": {"work_of_separation_J_per_m2": 2.24, "shortest_distance_across_A": 2.06, "contact_potential_eV": 1.77}, "standard_errors": {}, "definitions": {"work_of_separation_J_per_m2": "The energy to part the interface into two relaxed slabs, with the film still strained.", "shortest_distance_across_A": "The shortest distance between an atom of the substrate and one of the film.", "contact_potential_eV": "The film's work function less the substrate's, on the bare faces that join."}, "search": ["the learned potential PET-MAD, with D3's dispersion, relaxed 32 placings, and has a work of separation of 2.26 J/m² for this one", "Y₂BiO₂ ends, before relaxing and in one cell of its face, in O, Y₂Bi at 0.7 Å, O at 1.5 Å, O at 2.9 Å", "RuO₂ ends, before relaxing and in one cell of its face, in O, Ru₂O₂ at 1.2 Å, O at 2.5 Å"], "other_endings": [], "bonding": "shortest distance across 2.06 Å (Ru–O, the film's atom first); contacts within 1.17 times their covalent radii and 0.7 Å of both atoms' shortest: Ru–O 2.9 per nm² at 2.06–2.07 Å, O–Bi 1.0 per nm² at 2.25 Å, O–Y 16.6 per nm² at 2.27–2.86 Å, Ru–Y 2.9 per nm² at 2.75–2.97 Å, Ru–Bi 2.0 per nm² at 2.84–2.90 Å", "structure": {"cell_A": [[1.928, 8.851, 0.0], [-11.566, 0.0, 0.0], [0.0, 0.0, 38.4]], "symbols": "O Y Bi Y O O Y Bi Y O O Y Bi Y O O Y Bi Y O O Y Bi Y O O Y Bi Y O O Y Bi Y O O Y Bi Y O O Y Bi Y O O Y Bi Y O O Y Bi Y O O Y Bi Y O O Ru Ru O O O O Ru Ru O O O O Ru Ru O O O O Ru Ru O O O O Ru Ru O O O O Ru Ru O O O O Ru Ru O O O O Ru Ru O O O O Ru Ru O O O O Ru Ru O O O O Ru Ru O O O O Ru Ru O O O O Ru Ru O O O O Ru Ru O O O O Ru Ru O O O O Ru Ru O O O O Ru Ru O O O O Ru Ru O O O O Ru Ru O O O O Ru Ru O O O", "substrate_atoms": 60, "positions_from_the_learned_potential_A": [[-7.71, 3.68, 7.59], [-5.79, 4.5, 8.28], [-7.73, 7.44, 8.39], [-7.71, 1.63, 8.46], [-5.78, 2.47, 9.09], [-7.71, 1.28, 10.59], [-5.79, 2.11, 11.33], [-7.71, 5.03, 11.28], [-5.79, 8.01, 11.29], [-9.64, 0.01, 12.02], [-5.78, 7.77, 13.65], [-7.8, 8.48, 14.21], [-7.54, 3.05, 13.9], [-5.74, 5.76, 14.75], [-7.73, 6.63, 15.47], [-5.97, 6.53, 18.27], [-8.06, 7.18, 17.96], [-5.81, 0.67, 17.55], [-6.28, 4.23, 18.09], [-8.39, 4.86, 18.32], [-3.86, 3.68, 7.59], [-1.93, 4.5, 8.28], [-3.87, 7.44, 8.39], [-3.86, 1.63, 8.46], [-1.93, 2.47, 9.09], [-3.86, 1.28, 10.59], [-1.93, 2.11, 11.33], [-3.85, 5.03, 11.28], [-1.93, 8.01, 11.29], [-5.78, 0.01, 12.02], [-1.96, 7.75, 13.59], [-3.86, 8.68, 14.23], [-3.77, 3.11, 13.84], [-2.0, 5.74, 14.63], [-3.8, 6.86, 15.42], [-2.01, 5.03, 16.66], [-3.76, 6.18, 17.69], [-2.8, 0.23, 17.65], [-2.09, 3.32, 18.04], [-5.08, 4.77, 16.45], [-0.0, 3.68, 7.59], [-9.64, 4.5, 8.28], [-0.02, 7.44, 8.39], [-0.0, 1.63, 8.46], [-9.64, 2.47, 9.09], [-0.0, 1.28, 10.59], [-9.64, 2.11, 11.33], [0.0, 5.03, 11.28], [-9.64, 8.01, 11.29], [-1.93, 0.01, 12.02], [-9.61, 7.53, 13.49], [0.05, 8.43, 14.19], [-0.3, 3.0, 13.9], [-9.61, 5.5, 14.6], [0.01, 6.5, 15.23], [-10.03, 4.55, 16.39], [0.06, 5.8, 17.49], [-0.14, 1.1, 16.3], [-9.57, 2.96, 17.88], [0.04, 3.64, 18.38], [0.25, 3.09, 30.81], [-1.48, 5.74, 29.6], [-1.09, 2.2, 29.77], [-2.18, 3.86, 29.73], [-3.48, 5.85, 29.74], [0.26, 3.08, 28.5], [-1.47, 5.74, 27.73], [0.26, 3.09, 26.57], [-2.82, 4.86, 26.55], [-3.9, 6.5, 26.56], [-1.75, 3.22, 26.56], [-1.47, 5.74, 25.36], [0.26, 3.08, 24.64], [-1.47, 5.75, 23.45], [-1.09, 2.2, 23.45], [-2.16, 3.84, 23.44], [-3.49, 5.87, 23.44], [0.28, 3.05, 22.28], [-1.49, 5.77, 21.53], [0.2, 3.15, 20.39], [-2.85, 4.92, 20.38], [-3.91, 6.55, 20.17], [-1.83, 3.21, 20.3], [-1.57, 5.83, 19.07], [-8.61, 4.86, 30.81], [1.22, 7.51, 29.6], [-9.96, 3.97, 29.77], [0.52, 5.63, 29.73], [-0.78, 7.62, 29.74], [-8.61, 4.85, 28.5], [1.23, 7.51, 27.73], [-8.61, 4.86, 26.57], [-0.12, 6.63, 26.55], [-1.2, 8.27, 26.56], [0.95, 4.99, 26.56], [1.23, 7.51, 25.36], [-8.6, 4.86, 24.64], [1.23, 7.52, 23.42], [-9.95, 3.97, 23.46], [0.54, 5.61, 23.43], [-0.78, 7.65, 23.44], [-8.61, 4.86, 22.27], [1.22, 7.56, 21.48], [-8.61, 4.89, 20.38], [-0.13, 6.63, 20.34], [-1.23, 8.23, 20.32], [0.96, 5.02, 20.41], [1.29, 7.33, 18.88], [-2.44, 1.32, 30.81], [-4.17, 3.97, 29.6], [-3.79, 0.43, 29.77], [-4.87, 2.09, 29.73], [-6.18, 4.08, 29.74], [-2.44, 1.31, 28.5], [-4.17, 3.97, 27.73], [-2.44, 1.32, 26.57], [-5.52, 3.09, 26.55], [-6.59, 4.73, 26.56], [-4.45, 1.45, 26.56], [-4.17, 3.97, 25.36], [-2.44, 1.31, 24.64], [-4.18, 3.97, 23.45], [-3.78, 0.43, 23.43], [-4.86, 2.06, 23.43], [-6.19, 4.1, 23.44], [-2.44, 1.33, 22.27], [-4.18, 3.99, 21.53], [-2.48, 1.24, 20.33], [-5.49, 3.04, 20.41], [-6.57, 4.73, 20.32], [-4.44, 1.43, 20.37], [-4.1, 4.09, 18.92], [-3.22, 8.4, 30.81], [-6.87, 2.2, 29.6], [-4.56, 7.51, 29.77], [-7.57, 0.32, 29.73], [-8.88, 2.31, 29.74], [-3.21, 8.39, 28.5], [-6.87, 2.2, 27.73], [-3.21, 8.4, 26.57], [-8.22, 1.32, 26.55], [-9.29, 2.96, 26.56], [-5.22, 8.53, 26.56], [-6.87, 2.2, 25.36], [-3.21, 8.4, 24.64], [-6.88, 2.2, 23.43], [-4.56, 7.51, 23.43], [-7.56, 0.29, 23.42], [-8.88, 2.33, 23.43], [-3.2, 8.36, 22.23], [-6.89, 2.18, 21.49], [-3.24, 8.44, 20.27], [-8.24, 1.27, 20.27], [-9.32, 2.96, 20.17], [-5.25, 8.54, 20.32], [-6.89, 2.17, 18.89], [-5.91, 6.63, 30.81], [-9.57, 0.43, 29.6], [-7.26, 5.74, 29.77], [-8.34, 7.4, 29.73], [-0.01, 0.54, 29.74], [-5.91, 6.62, 28.5], [-9.57, 0.43, 27.73], [-5.91, 6.63, 26.57], [-8.99, 8.4, 26.55], [-0.43, 1.19, 26.56], [-7.92, 6.76, 26.56], [-9.57, 0.43, 25.36], [-5.9, 6.63, 24.64], [-9.58, 0.44, 23.42], [-7.25, 5.74, 23.45], [-8.32, 7.39, 23.42], [-0.02, 0.56, 23.44], [-5.9, 6.64, 22.25], [-9.61, 0.48, 21.46], [-5.91, 6.68, 20.35], [-9.06, 8.49, 20.29], [-0.47, 1.24, 20.25], [-7.94, 6.82, 20.25], [-9.59, 0.45, 18.9]], "relaxed_positions_A": [[-7.71, 3.68, 7.59], [-5.79, 4.5, 8.28], [-7.73, 7.44, 8.39], [-7.71, 1.63, 8.46], [-5.78, 2.47, 9.09], [-7.71, 1.28, 10.59], [-5.79, 2.11, 11.33], [-7.71, 5.03, 11.28], [-5.79, 8.01, 11.29], [-9.64, 0.01, 12.02], [-5.78, 7.7, 13.6], [-7.77, 8.48, 14.2], [-7.66, 2.75, 14.2], [-5.76, 5.7, 14.69], [-7.71, 6.6, 15.45], [-5.97, 6.52, 18.24], [-8.06, 7.16, 17.93], [-5.95, 0.59, 17.6], [-6.29, 4.22, 18.05], [-8.38, 4.88, 18.28], [-3.86, 3.68, 7.59], [-1.93, 4.5, 8.28], [-3.87, 7.44, 8.39], [-3.86, 1.63, 8.46], [-1.93, 2.47, 9.09], [-3.86, 1.28, 10.59], [-1.93, 2.11, 11.33], [-3.85, 5.03, 11.28], [-1.93, 8.01, 11.29], [-5.78, 0.01, 12.02], [-1.96, 7.67, 13.56], [-3.86, 8.63, 14.2], [-3.67, 2.83, 14.09], [-1.98, 5.68, 14.61], [-3.81, 6.81, 15.4], [-2.0, 5.0, 16.65], [-3.78, 6.1, 17.63], [-2.93, 0.19, 17.71], [-2.05, 3.3, 18.03], [-5.11, 4.76, 16.4], [-0.0, 3.68, 7.59], [-9.64, 4.5, 8.28], [-0.02, 7.44, 8.39], [-0.0, 1.63, 8.46], [-9.64, 2.47, 9.09], [-0.0, 1.28, 10.59], [-9.64, 2.11, 11.33], [0.0, 5.03, 11.28], [-9.64, 8.01, 11.29], [-1.93, 0.01, 12.02], [-9.61, 7.54, 13.49], [0.04, 8.41, 14.18], [-0.25, 2.82, 14.01], [-9.6, 5.5, 14.59], [-0.0, 6.47, 15.21], [-10.01, 4.58, 16.39], [0.07, 5.78, 17.48], [-0.13, 0.96, 16.45], [-9.53, 2.97, 17.81], [0.08, 3.62, 18.35], [0.25, 3.08, 30.77], [-1.48, 5.73, 29.56], [-1.1, 2.19, 29.73], [-2.18, 3.85, 29.69], [-3.49, 5.84, 29.7], [0.25, 3.08, 28.46], [-1.48, 5.73, 27.69], [0.25, 3.08, 26.53], [-2.83, 4.85, 26.51], [-3.9, 6.49, 26.52], [-1.76, 3.21, 26.52], [-1.48, 5.74, 25.32], [0.26, 3.08, 24.6], [-1.48, 5.74, 23.42], [-1.09, 2.19, 23.4], [-2.16, 3.83, 23.41], [-3.5, 5.87, 23.41], [0.26, 3.05, 22.22], [-1.5, 5.79, 21.51], [0.2, 3.14, 20.34], [-2.87, 4.93, 20.37], [-3.93, 6.54, 20.16], [-1.84, 3.25, 20.29], [-1.56, 5.78, 19.06], [-8.62, 4.85, 30.77], [1.21, 7.5, 29.56], [-9.97, 3.96, 29.73], [0.51, 5.62, 29.69], [-0.79, 7.61, 29.7], [-8.61, 4.85, 28.46], [1.22, 7.5, 27.69], [-8.62, 4.85, 26.53], [-0.13, 6.62, 26.51], [-1.2, 8.26, 26.52], [0.94, 4.98, 26.52], [1.22, 7.51, 25.32], [-8.61, 4.85, 24.6], [1.22, 7.51, 23.39], [-9.96, 3.96, 23.4], [0.54, 5.6, 23.39], [-0.79, 7.64, 23.41], [-8.62, 4.85, 22.22], [1.2, 7.57, 21.46], [-8.63, 4.9, 20.33], [-0.15, 6.63, 20.33], [-1.23, 8.22, 20.23], [0.95, 5.03, 20.37], [1.27, 7.34, 18.83], [-2.45, 1.31, 30.77], [-4.18, 3.96, 29.56], [-3.8, 0.42, 29.73], [-4.88, 2.08, 29.69], [-6.18, 4.07, 29.7], [-2.45, 1.31, 28.46], [-4.18, 3.96, 27.69], [-2.45, 1.31, 26.53], [-5.53, 3.08, 26.51], [-6.6, 4.72, 26.52], [-4.46, 1.44, 26.52], [-4.18, 3.96, 25.32], [-2.44, 1.31, 24.6], [-4.18, 3.96, 23.42], [-3.79, 0.42, 23.39], [-4.86, 2.05, 23.4], [-6.2, 4.09, 23.41], [-2.42, 1.31, 22.23], [-4.2, 3.98, 21.5], [-2.5, 1.28, 20.3], [-5.5, 3.03, 20.4], [-6.58, 4.73, 20.29], [-4.46, 1.44, 20.32], [-4.09, 4.09, 18.88], [-3.22, 8.39, 30.77], [-6.88, 2.19, 29.56], [-4.57, 7.5, 29.73], [-7.58, 0.31, 29.69], [-8.88, 2.3, 29.7], [-3.22, 8.39, 28.46], [-6.88, 2.19, 27.69], [-3.22, 8.39, 26.53], [-8.23, 1.31, 26.51], [-9.3, 2.95, 26.52], [-5.23, 8.52, 26.52], [-6.88, 2.19, 25.32], [-3.21, 8.39, 24.6], [-6.88, 2.19, 23.4], [-4.56, 7.5, 23.39], [-7.57, 0.28, 23.38], [-8.89, 2.33, 23.4], [-3.21, 8.37, 22.18], [-6.89, 2.18, 21.46], [-3.26, 8.44, 20.21], [-8.27, 1.27, 20.26], [-9.34, 2.96, 20.14], [-5.29, 8.53, 20.28], [-6.97, 2.18, 18.82], [-5.92, 6.62, 30.77], [-9.58, 0.42, 29.56], [-7.27, 5.73, 29.73], [-8.35, 7.39, 29.69], [-0.02, 0.53, 29.7], [-5.92, 6.62, 28.46], [-9.58, 0.42, 27.69], [-5.92, 6.62, 26.53], [-9.0, 8.39, 26.51], [-0.43, 1.18, 26.52], [-7.93, 6.75, 26.52], [-9.58, 0.42, 25.32], [-5.91, 6.62, 24.6], [-9.58, 0.42, 23.38], [-7.26, 5.73, 23.4], [-8.33, 7.37, 23.38], [-0.03, 0.56, 23.4], [-5.91, 6.62, 22.21], [-9.64, 0.47, 21.44], [-5.93, 6.67, 20.31], [-9.07, 8.49, 20.26], [-0.47, 1.24, 20.18], [-7.95, 6.82, 20.25], [-9.58, 0.41, 18.91]], "largest_force_eV_per_A": 0.068}, "notes_on_the_results": {"warnings": ["The interface has rearranged, moving an atom of O in Y₂BiO₂ by 2.4 Å. The work includes that, and another search could end elsewhere."]}, "run_times": ["structure search with the learned potential PET-MAD and D3 (180 atoms): 773 s on 16 vCPUs (AMD EPYC).", "r²SCAN+rVV10 relaxation of a slab in our DFT code, 3 runs (60 to 180 atoms): 81 to 884 s each on 16 vCPUs (AMD EPYC, Intel Xeon).", "r²SCAN+rVV10 single point of a slab in our DFT code (180 atoms): 246 s on 60 vCPUs (AMD EPYC).", "r²SCAN+rVV10 single point of a slab in our DFT code, 2 runs (60 to 120 atoms): 82 to 119 s each on 16 vCPUs (AMD EPYC)."]}